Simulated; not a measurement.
{"formula": "Ca3Pd4Sn2P2", "space_group": "P-3m1", "property": "band gap", "method": {"name": "HSE06, without phonons or spin–orbit coupling, but for the values that name the coupling", "program": "dft", "known_error": "In our tests HSE06 closed several narrow gaps, of up to 0.3 eV, and an optical one of 0.75 eV. A zero can also be false where the real crystal has a lower symmetry."}, "values": {"band_gap_eV": 0.0, "band_gap_with_spin_orbit_eV": 0.0}, "structure": {"cell": {"a": 4.379, "c": 13.484}, "sites": [["Ca", "1a", 0, 0, 0], ["Ca", "2c", 0, 0, 0.2603], ["Pd", "2d", "1/3", "2/3", 0.1363], ["Pd", "2d", "1/3", "2/3", 0.6376], ["Sn", "2d", "1/3", "2/3", 0.4361], ["P", "2d", "1/3", "2/3", 0.8459]], "relaxed_in": "r²SCAN", "starting_structure": "a calculated one from the Alexandria database"}, "ground_state": {"method": "r²SCAN", "program": "dft", "energy_above_hull_meV_per_atom": 88, "band_gap_eV": 0.0, "band_gap_with_spin_orbit_eV": 0.0, "magnetic_order": "none"}, "notes_on_the_results": {"notes": ["When HSE06 is made self-consistent with spin–orbit coupling, there is still no gap."]}, "run_times": {"this_property": ["HSE06 single point with band energies (11 atoms, 72 k-points, bands at 3 k-points): 32 s on 16 vCPUs (AMD EPYC).", "r²SCAN+SOC single point with band energies (11 atoms, 144 k-points, with a search for the band edges over many further k-points): 26 s on 16 vCPUs (AMD EPYC).", "HSE06+SOC single point with band energies (11 atoms, 72 k-points, bands at 1 k-point): 4.1 min on 32 vCPUs (Intel Xeon).", "Together these used 2.4 vCPU-hours."]}}